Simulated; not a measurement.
{"formula": "Ba2GaSbS5", "space_group": "Cmc2_1", "property": "band gap under pressure", "method": {"name": "r²SCAN+rVV10, from cells of slightly less and more volume with the shape and atoms relaxed, at 0 K", "program": "dft", "known_error": "In our tests of r²SCAN on nine mostly stiff crystals without moments, the gap's dE/d ln V was on average 1.0 eV from the measured one and its dE/dP 7 meV per GPa, though a soft crystal's error per GPa can be many times that."}, "notes": ["The slopes leave out spin–orbit coupling, which can change them.", "The remaining notes are on the crystal's structure and ground state.", "The gap in r²SCAN+rVV10 is typically 20 to 30% too narrow, by our tests."], "caution": "Some of these results are doubtful; see the notes after them.", "structure": {"cell": {"a": 4.038, "b": 17.849, "c": 13.013}, "sites": [["Ba", "4a", 0, 0.1152, 0], ["Ba", "4a", 0, 0.132, 0.3577], ["Ga", "4a", 0, 0.4506, 0.2678], ["Sb", "4a", 0, 0.2016, 0.6527], ["S", "4a", 0, 0.0187, 0.6805], ["S", "4a", 0, 0.2909, 0.0156], ["S", "4a", 0, 0.3239, 0.3072], ["S", "4a", 0, 0.3381, 0.6768], ["S", "4a", 0, 0.4925, 0.9215]], "relaxed_in": "r²SCAN+rVV10", "starting_structure": "a calculated one from the Alexandria database"}, "values": {"gap_slope_with_pressure_meV_per_GPa": -35.5, "gap_slope_with_log_volume_eV": 1.66, "least_direct_gap_slope_with_log_volume_eV": 0.66, "hydrostatic_bulk_modulus_GPa": 46.6}, "ground_state": {"method": "r²SCAN+rVV10", "program": "dft", "energy_above_hull_meV_per_atom": 49, "band_gap_eV": 1.47, "band_gap_with_spin_orbit_eV": 1.46, "magnetic_order": "none"}, "notes_on_the_results": {"notes": ["With 2% less and more volume (steps of 0.02 in ln V), and the shape and atoms relaxed, the pressure changes by +0.98 and −0.89 GPa, which is a bulk modulus of 46.6 GPa. Each 1% of volume changes a by 0.22%, b by 0.37% and c by 0.40%.", "The r²SCAN+rVV10 gap changes by −34 meV when squeezed and by +32 meV when stretched, so dE/d ln V is 1.66 eV and dE/dP is −35.5 meV per GPa.", "The least direct gap changes by −14 meV when squeezed and by +12 meV when stretched, so its dE/d ln V is 0.66 eV and its dE/dP is −14.1 meV per GPa.", "Its elastic constants didn't settle whether the structure is mechanically stable, and these results are for it with its symmetry kept.", "A slope of under 1 eV in the volume is within the method's error, so even its sign is unsure.", "The remaining notes are on the crystal's structure and ground state.", "The crystal lies 49 meV per atom above another structure of this formula, one from the Materials Project in space group Pnma."]}, "run_times": {"this_property": ["r²SCAN+rVV10 relaxation in a fixed cell, 8 runs (18 atoms, 120 k-points): from 31 s (4 steps) to 1.8 min (7 steps) on 16 vCPUs (Intel Xeon), summing to 8.2 min.", "r²SCAN+rVV10 single point with band energies, 3 runs (18 atoms, bands at 56 k-points): from 8 s (24 k-points) to 37 s (20 k-points) on 16 vCPUs, summing to 72 s.", "Together these used 2.5 vCPU-hours."]}}